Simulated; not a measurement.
{"formula": "Mg2ZnAsN", "space_group": "P4/mmm", "property": "band gap", "method": {"name": "HSE06, without phonons or spin–orbit coupling, but for the values that name the coupling", "program": "dft", "known_error": "In our tests on 27 semiconductors to which it gave under 1 eV, HSE06 missed the measured gap by 0.2 eV on average."}, "values": {"band_gap_eV": 0.68, "gap_type": "indirect", "valence_top_at": "Γ", "conduction_bottom_at": "M", "least_direct_gap_eV": 0.79, "least_direct_gap_at": "M", "band_gap_with_spin_orbit_eV": 0.68}, "structure": {"cell": {"a": 4.254, "c": 4.004}, "sites": [["Mg", "2e", 0, 0.5, 0.5], ["Zn", "1a", 0, 0, 0], ["As", "1c", 0.5, 0.5, 0], ["N", "1b", 0, 0, 0.5]], "relaxed_in": "r²SCAN", "starting_structure": "a calculated one from the Alexandria database"}, "ground_state": {"method": "r²SCAN", "program": "dft", "energy_above_hull_meV_per_atom": 89, "band_gap_eV": 0.22, "magnetic_order": "none"}, "notes_on_the_results": {"notes": ["Spin–orbit coupling doesn't change the gap in r²SCAN on this structure, and so is taken not to change HSE06's."]}, "run_times": {"this_property": ["HSE06 single point with band energies, 2 runs (5 atoms, 250 k-points): 10 s (bands at 4 k-points) and 13 s (bands at 3 k-points) on 16 vCPUs (AMD EPYC).", "r²SCAN+SOC single point with band energies (5 atoms, 200 k-points, with a search for the band edges over many further k-points): 8 s on 16 vCPUs (AMD EPYC).", "Together these used 8.3 vCPU-minutes.", "Of these, the runs added for a study of the band edges with spin–orbit coupling (methods run: r²SCAN+SOC) used 2.1 vCPU-minutes.", "A calculation may also rest on runs that weren't added for it."]}}